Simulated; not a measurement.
{"material": "amorphous SiO₂/largely crystalline HfO₂ with an oxide layer of Pa, at 3.6×10¹⁴ cations/cm²", "family": "thinner and thicker dipole layers between amorphous silica and largely crystalline hafnia", "design": {"dopant": "Pa", "codopant": null, "share": 50, "cations": 4}, "added_cations_1e14_per_cm2": {"Pa": 3.63}, "method": "Learned potentials made this structure. NEP89 quenched the two films, and PET-MAD relaxed them, and then, with every mass set to 25 u, melted the middle of the stack at 5000 K, held it at 3200 K for 4.5 ps, cooled it to 1400 K in 9 ps and then to 100 K, and relaxed it. r²SCAN at 500 eV (PAW, Γ point, dipole correction) then relaxed it for up to 12 steps, towards 0.12 eV/Å. Atoms tagged 0 stayed where the potentials put them, and those tagged 2 moved as one body. The undoped stacks' and crystalline oxides' values were calculated beforehand in the DFT code, with the same PAW files. A threshold shift is the vacuum step of a blank, which is the same stack with a layer of HfO₂, less this stack's. The blank's layer has as many cations as this one. What HSE06 adds to the blank is taken from a blank with eight. No cell was tested for whether bonds still join the silica to the hafnia.", "check_against_measurements": "At this dose the method failed its check. With La, Al and Y, mean shifts from the blank were 0.165 V off, where predicting no shift gives 0.166, though the three came out in the measured order. From the stack with no layer, which wasn't the check's zero, they were 0.05 V off. The measured values were interpolated or scaled from other doses, and the other elements and quantities are unchecked at this one. No measured shift was compared for Pa.", "limits": "There is no silicon channel, gate metal or fixed charge, and the layer was put at the interface by hand. The potentials have no explicit long-range electrostatics. PET-MAD's energies favour large dipoles more than r²SCAN's do, so it probably exaggerates differences between layers. The slab's free faces can set its gap. The melt's height is fixed by an assumed volume for each oxide, which the added thickness mostly repeats.", "note": "This is one small glass. Its step scatters from glass to glass by 0.6 to 1.2 V, depending on the layer, so only the mean of many is a prediction. A state's shares are as the DFT code divides it among the atoms, and another division would give other shares.", "zero_of_the_shifts": "The blank only adds HfO₂ to HfO₂, which should shift nothing, yet its vacuum step lies 0.21 ± 0.05 V from that of the stack with no layer, for an unknown cause. So the zero of these shifts is unsure by about that much, and those from the blank were mostly more negative than the measured ones.", "threshold_shift_of_all_cells_V": {"mean": -0.233, "standard_error": 0.067, "cells": 126, "mean_from_the_stack_with_no_layer": -0.027}, "r2SCAN": {"vacuum_step_hafnia_less_silica_eV": -1.413, "slab_gap_eV": 2.869, "highest_filled_state_shares": {"O": 0.95, "Si": 0.0, "Hf": 0.05, "Pa": 0.0}, "lowest_empty_state_shares": {"O": 0.14, "Si": 0.0, "Hf": 0.01, "Pa": 0.85}, "threshold_shift_V": -0.578, "largest_force_left_eV_per_angstrom": 0.139, "dopants": {"Pa": {"effective_coordination_number": 5.77, "oxygen_bond_angstrom": 2.186, "share_of_its_oxygens_on_Si": 0.2, "share_of_its_oxygens_on_Hf": 0.7}}, "Si_O_Si_bridges": 45, "oxygens_on_one_Si": 6, "O_O_bonds": 0}, "structure_from_the_learned_potentials": {"cell_angstrom": [10.5, 10.5, 28.0], "elements": "O O O Si O O O Si Si Si O O O O Si O O O O O O O O O O Si Si O O O Si Si O Si O O Si O O O Si Si Si O Si O O Si O O O O O O O O Si O Si O O Si Si O Si O Si Si O Si O O O Hf O O Hf O O Hf O O O Hf O O Hf Hf Hf O O Hf Hf O O O Hf Hf O O O O O O O Hf O Hf Hf Hf O O O O O O O Hf O O Hf O O Hf O Hf O O O Hf Hf O Hf O O O O O O O O Hf Hf O Pa O O O O Pa O Pa Pa O O O O O", "tags": "10011101101011011000001010011010111000100000101001110010001011000011011122122111111212222111221121222212211112121222111122112111111121211222212111111111111111", "positions_angstrom": [[8.771, 10.057, 11.812], [8.244, 7.063, 5.164], [1.873, 1.411, 6.983], [3.563, 1.206, 12.886], [2.379, 2.309, 12.563], [2.4, 6.324, 10.207], [1.326, 9.439, 7.252], [7.54, 5.335, 11.365], [10.151, 2.762, 9.573], [7.905, 9.722, 8.459], [6.915, 1.235, 11.619], [9.821, 8.393, 6.442], [9.007, 5.349, 12.059], [3.458, 0.388, 14.296], [4.308, 3.884, 6.372], [3.42, 0.041, 11.761], [5.684, 3.004, 10.056], [9.495, 9.501, 8.789], [7.973, 9.884, 5.249], [5.726, 4.216, 5.649], [7.394, 2.097, 5.516], [3.8, 10.243, 7.477], [0.999, 4.366, 12.072], [7.485, 3.846, 7.566], [7.491, 5.547, 9.701], [7.238, 3.66, 5.953], [0.405, 1.994, 6.732], [1.164, 2.713, 10.119], [6.926, 3.924, 11.974], [1.698, 5.361, 7.719], [5.709, 7.706, 12.468], [2.68, 9.256, 8.1], [3.346, 3.868, 10.57], [2.145, 9.703, 11.221], [9.34, 1.72, 10.494], [7.784, 0.582, 7.579], [1.443, 4.853, 6.189], [3.001, 4.612, 5.678], [4.833, 2.202, 12.579], [8.394, 4.509, 5.174], [8.338, 4.94, 8.424], [3.43, 1.327, 7.373], [1.965, 6.646, 8.658], [0.536, 7.417, 8.715], [7.218, 10.177, 11.343], [4.382, 4.26, 7.976], [9.49, 4.203, 9.359], [0.031, 8.687, 7.845], [7.431, 8.528, 7.421], [2.37, 9.603, 9.633], [6.299, 9.205, 12.21], [4.747, 8.561, 16.744], [0.649, 3.451, 6.096], [0.347, 5.81, 5.385], [7.032, 9.78, 9.785], [4.195, 2.248, 6.285], [9.213, 5.822, 5.7], [9.158, 5.789, 7.327], [6.06, 2.607, 11.588], [9.852, 1.128, 5.852], [8.98, 9.678, 14.528], [2.003, 3.338, 11.346], [8.248, 0.815, 6.025], [3.086, 7.684, 8.04], [8.273, 8.459, 6.006], [10.147, 2.132, 8.128], [2.882, 6.881, 11.701], [4.284, 3.34, 9.344], [3.798, 1.894, 8.845], [9.879, 0.746, 11.671], [4.397, 7.455, 11.562], [6.77, 6.608, 11.963], [9.133, 1.249, 20.56], [5.21, 10.085, 21.261], [4.769, 0.692, 17.029], [3.936, 2.943, 22.458], [5.409, 6.406, 20.948], [8.839, 3.472, 14.81], [9.51, 8.139, 20.176], [3.784, 4.802, 18.343], [4.876, 2.815, 18.712], [7.998, 9.706, 18.663], [10.296, 2.669, 18.634], [2.829, 7.968, 22.205], [1.352, 3.649, 14.871], [1.041, 4.619, 20.765], [5.303, 2.873, 20.918], [7.763, 1.206, 22.096], [0.372, 6.615, 20.748], [10.005, 7.931, 16.974], [6.611, 2.013, 14.59], [6.29, 9.748, 17.516], [2.589, 4.622, 22.068], [3.39, 9.923, 22.653], [8.946, 4.101, 20.293], [7.234, 7.106, 19.921], [10.471, 2.817, 21.025], [0.977, 2.794, 16.762], [6.008, 8.354, 21.75], [6.858, 6.193, 22.446], [3.795, 4.526, 20.423], [6.323, 4.591, 20.541], [3.997, 2.972, 15.571], [8.723, 9.727, 22.059], [1.135, 8.563, 21.295], [1.061, 6.566, 16.978], [2.378, 3.194, 18.224], [3.239, 4.626, 14.61], [9.05, 4.415, 18.27], [7.984, 7.827, 21.62], [9.902, 1.708, 12.988], [9.132, 2.876, 22.578], [2.877, 5.487, 16.373], [1.458, 2.952, 22.63], [1.559, 6.377, 22.509], [1.113, 0.96, 21.09], [5.335, 9.481, 19.214], [8.507, 7.589, 18.398], [10.098, 6.19, 18.85], [4.864, 6.47, 18.836], [10.22, 10.056, 20.497], [3.863, 7.996, 20.547], [2.875, 9.946, 18.451], [9.169, 7.835, 15.187], [6.147, 0.263, 22.836], [3.378, 1.392, 18.449], [10.493, 10.418, 18.641], [2.219, 8.255, 16.54], [5.244, 5.009, 14.553], [3.625, 8.103, 18.485], [3.173, 9.993, 16.088], [7.952, 6.36, 14.667], [7.895, 4.519, 21.944], [2.166, 1.109, 16.72], [6.426, 1.144, 20.532], [2.228, 6.518, 18.714], [7.742, 2.924, 17.724], [6.657, 2.958, 22.426], [9.288, 6.252, 21.956], [3.813, 1.146, 20.582], [4.014, 6.234, 22.467], [8.958, 1.066, 18.119], [2.688, 1.342, 22.229], [0.086, 4.66, 16.909], [6.124, 6.463, 15.728], [9.973, 1.449, 16.345], [2.87, 5.877, 12.996], [5.461, 7.665, 14.069], [7.854, 5.847, 17.484], [8.575, 1.242, 14.648], [7.462, 0.679, 16.628], [10.137, 4.601, 13.697], [5.877, 2.765, 16.405], [0.224, 6.547, 14.855], [1.985, 8.246, 11.921], [0.794, 0.038, 11.47], [5.408, 4.75, 17.1], [7.397, 8.209, 16.581]]}, "structure_after_r2SCAN": {"cell_angstrom": [10.5, 10.5, 28.0], "elements": "O O O Si O O O Si Si Si O O O O Si O O O O O O O O O O Si Si O O O Si Si O Si O O Si O O O Si Si Si O Si O O Si O O O O O O O O Si O Si O O Si Si O Si O Si Si O Si O O O Hf O O Hf O O Hf O O O Hf O O Hf Hf Hf O O Hf Hf O O O Hf Hf O O O O O O O Hf O Hf Hf Hf O O O O O O O Hf O O Hf O O Hf O Hf O O O Hf Hf O Hf O O O O O O O O Hf Hf O Pa O O O O Pa O Pa Pa O O O O O", "tags": "10011101101011011000001010011010111000100000101001110010001011000011011122122111111212222111221121222212211112121222111122112111111121211222212111111111111111", "positions_angstrom": [[8.864, 10.072, 11.77], [8.244, 7.063, 5.164], [1.873, 1.411, 6.983], [3.611, 1.542, 12.738], [2.378, 2.556, 12.464], [2.385, 6.418, 10.211], [1.326, 9.439, 7.252], [7.578, 5.529, 11.304], [10.142, 2.79, 9.553], [7.905, 9.722, 8.459], [6.978, 1.298, 11.688], [9.821, 8.393, 6.442], [9.027, 5.911, 11.934], [3.543, 0.93, 14.22], [4.308, 3.884, 6.372], [3.472, 0.272, 11.727], [5.759, 3.041, 9.98], [9.495, 9.501, 8.789], [7.973, 9.884, 5.249], [5.726, 4.216, 5.649], [7.394, 2.097, 5.516], [3.8, 10.243, 7.477], [0.994, 4.618, 11.843], [7.485, 3.846, 7.566], [7.499, 5.676, 9.64], [7.238, 3.66, 5.953], [0.405, 1.994, 6.732], [1.168, 2.812, 10.051], [7.186, 3.996, 11.816], [1.698, 5.361, 7.719], [5.623, 7.818, 12.429], [2.68, 9.256, 8.1], [3.381, 3.979, 10.477], [2.205, 9.927, 11.172], [9.318, 1.752, 10.458], [7.784, 0.582, 7.579], [1.443, 4.853, 6.189], [3.001, 4.612, 5.678], [4.91, 2.477, 12.441], [8.394, 4.509, 5.174], [8.338, 4.94, 8.424], [3.43, 1.327, 7.373], [1.965, 6.646, 8.658], [0.536, 7.417, 8.715], [7.296, 10.232, 11.368], [4.382, 4.26, 7.976], [9.457, 4.222, 9.382], [0.031, 8.687, 7.845], [7.431, 8.528, 7.421], [2.429, 9.693, 9.612], [6.409, 9.229, 12.243], [4.73, 9.513, 16.624], [0.649, 3.451, 6.096], [0.347, 5.81, 5.385], [7.058, 9.846, 9.809], [4.195, 2.248, 6.285], [9.213, 5.822, 5.7], [9.158, 5.789, 7.327], [6.212, 2.728, 11.501], [9.852, 1.128, 5.852], [8.713, 10.596, 14.482], [2.001, 3.529, 11.226], [8.248, 0.815, 6.025], [3.086, 7.684, 8.04], [8.273, 8.459, 6.006], [10.147, 2.132, 8.128], [2.869, 7.156, 11.586], [4.321, 3.34, 9.318], [3.798, 1.894, 8.845], [9.903, 0.823, 11.645], [4.37, 7.712, 11.399], [6.528, 6.563, 11.968], [9.147, 2.281, 20.416], [5.224, 11.117, 21.117], [4.76, 1.658, 16.899], [3.95, 3.975, 22.314], [5.423, 7.438, 20.804], [9.267, 4.283, 14.297], [9.521, 9.172, 20.023], [3.843, 5.684, 18.233], [4.872, 3.778, 18.593], [8.004, 10.726, 18.515], [10.301, 3.692, 18.488], [2.843, 9.0, 22.061], [1.521, 4.624, 14.777], [1.055, 5.651, 20.621], [5.317, 3.905, 20.774], [7.777, 2.238, 21.952], [0.386, 7.647, 20.604], [9.981, 8.878, 16.794], [6.698, 3.035, 14.463], [6.27, 10.746, 17.38], [2.603, 5.654, 21.924], [3.404, 10.955, 22.509], [8.955, 5.128, 20.147], [7.239, 8.123, 19.762], [10.485, 3.849, 20.881], [1.005, 3.744, 16.633], [6.022, 9.386, 21.606], [6.872, 7.225, 22.302], [3.809, 5.558, 20.278], [6.337, 5.623, 20.397], [3.868, 3.86, 15.789], [8.737, 10.759, 21.914], [1.149, 9.595, 21.151], [1.022, 7.538, 16.96], [2.353, 4.153, 18.146], [3.437, 5.489, 14.707], [9.082, 5.416, 18.131], [7.998, 8.859, 21.476], [9.982, 1.818, 12.908], [9.146, 3.908, 22.434], [2.984, 6.497, 16.369], [1.472, 3.984, 22.486], [1.573, 7.409, 22.365], [1.127, 1.992, 20.946], [5.358, 10.506, 19.084], [8.51, 8.638, 18.268], [10.065, 7.198, 18.704], [4.827, 7.463, 18.66], [10.234, 11.088, 20.353], [3.877, 9.028, 20.403], [2.88, 10.918, 18.337], [9.064, 8.772, 15.036], [6.161, 1.295, 22.692], [3.378, 2.361, 18.309], [10.484, 11.44, 18.496], [2.183, 9.162, 16.478], [5.499, 5.51, 14.782], [3.585, 9.055, 18.377], [3.124, 10.877, 16.053], [7.718, 7.431, 14.544], [7.909, 5.551, 21.799], [2.121, 2.041, 16.602], [6.44, 2.176, 20.388], [2.097, 7.609, 18.707], [7.788, 3.958, 17.56], [6.671, 3.99, 22.282], [9.302, 7.284, 21.812], [3.827, 2.178, 20.438], [4.028, 7.266, 22.323], [8.943, 2.086, 17.979], [2.702, 2.374, 22.085], [0.109, 5.65, 16.743], [6.114, 7.35, 15.847], [9.957, 2.451, 16.211], [2.716, 6.239, 12.921], [5.063, 7.852, 13.962], [7.88, 6.854, 17.287], [8.628, 2.2, 14.475], [7.421, 1.724, 16.524], [10.537, 5.619, 13.42], [5.912, 3.677, 16.288], [0.13, 7.528, 14.588], [1.959, 8.48, 11.865], [0.857, 0.243, 11.39], [5.556, 5.669, 17.172], [7.343, 9.172, 16.512]]}, "run_times": ["melt and quench of 2 cells with the learned potential PET-MAD, 64 runs (158 atoms): 2,570 to 5,644 s each on 4 vCPUs (AMD EPYC, Intel Xeon).", "r²SCAN relaxation, 128 runs (158 atoms): 248 to 4,506 s each on 16 vCPUs (AMD EPYC, Intel Xeon).", "HSE06 single point, 4 runs (158 atoms): 393 to 903 s each on 16 vCPUs (AMD EPYC, Intel Xeon)."]}